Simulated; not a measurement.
{"formula": "Li4GeS4", "space_group": "Pnma", "property": "relaxed structure and ground state", "method": {"name": "PBE0", "program": "dft", "in_general": "The crystal is relaxed with density functional theory in a plane-wave PAW code, using PBE0, a hybrid functional with a quarter of exact exchange, with spin. DFT starts from a learned potential's guess (PET-MAD or PET-OMat) where that lies near the starting structure, and from the starting structure too where the guess goes far. A few collinear magnetic orders are tried wherever a moment survives, and the relaxation keeps the starting symmetry unless such an order lowers it. All this is at 0 K, for perfectly ordered crystals, without zero-point energy, spin–orbit coupling, a Hubbard U or long-range dispersion forces. Here r²SCAN relaxes each crystal first and searches its magnetic orders. PBE0 then relaxes it again on a coarser k-mesh, and its energy is corrected to the usual mesh by the change that r²SCAN shows between the two. In HSE06, where we tested it, that leaves an error of about 2 meV per atom in an insulator, and up to 20 in a metal. Where both functionals give a crystal no moments and a gap of over 0.15 eV, and r²SCAN shows that the coarser mesh displaces its structure, that is corrected in the same way.", "caveats": ["Here k is in the reciprocal axes of the conventional cell. PBE0 is meant for wide gaps. In our tests, those that it put under 5 eV were 0.5 eV too wide on average, though ZnO's and AgCl's were a little too narrow."]}, "structure": {"cell": {"a": 14.033, "b": 7.735, "c": 6.167}, "sites": [["Li", "4a", 0, 0, 0], ["Li", "4c", 0.087, 0.25, 0.3716], ["Li", "8d", 0.1777, 0.5023, 0.814], ["Ge", "4c", 0.4112, 0.25, 0.8505], ["S", "4c", 0.0619, 0.25, 0.7685], ["S", "4c", 0.4139, 0.25, 0.2084], ["S", "8d", 0.1562, 0.5141, 0.2184]], "relaxed_in": "PBE0", "starting_structure": "a measured one from the Crystallography Open Database", "before_relaxation": {"space_group": "Pnma", "cell": {"a": 14.034, "b": 7.755, "c": 6.15}, "sites": [["Li", "4a", 0, 0, 0], ["Li", "4c", 0.0873, 0.25, 0.3685], ["Li", "8d", 0.1768, 0.5027, 0.8003], ["Ge", "4c", 0.4108, 0.25, 0.8506], ["S", "4c", 0.061, 0.25, 0.7685], ["S", "4c", 0.4129, 0.25, 0.2034], ["S", "8d", 0.1572, 0.5149, 0.2242]]}}, "values": {"volume_Å3_per_atom": 18.59, "density_g_per_cm3": 2.27, "formation_energy_eV_per_atom": -1.182, "band_gap_eV": 4.38, "least_direct_gap_eV": 4.45, "magnetic_order": "none"}, "measured": ["Measured at an unlisted temperature: a = 14.034 Å, b = 7.755 Å and c = 6.150 Å (Solid State Ionics 154, 789, 2002; COD 1531922). The relaxed volume is the same. In the measured cell, the relaxed fractional coordinates put every atom within 0.09 Å of its measured place."], "notes_on_the_results": {"notes": ["Relaxed Li₄GeS₄: space group Pnma, 36 atoms in the primitive cell, 18.59 Å³ per atom, 2.27 g/cm³", "Neighbours: Li1 has 6 S (2 at 2.56, 2 at 2.57 and 2 at 2.90 Å) and 2 Li at 2.75 Å [LiS₆ octahedron, uneven bonds, angles 87 to 93°]. Li2 and Li3 have 4 S at 2.40 to 2.56 Å [LiS₄, with angles of 93 to 123°]. Ge has 4 S (3 at 2.21 and 1 at 2.24 Å) [GeS₄ tetrahedron]. S1 has 1 Ge at 2.24 Å and 5 Li (1 at 2.47 and 4 at 2.56 Å). S2 has 1 Ge at 2.21 Å and 5 Li (2 at 2.40, 1 at 2.48 and 2 at 2.90 Å). S3 has 1 Ge at 2.21 Å and 4 Li at 2.41 to 2.57 Å. The shortest Li–Ge distance is 3.00 Å.", "Formation energy: −1.182 eV per atom, from bcc Li (space group Im-3m), Ge (space group Fd-3m) and orthorhombic S₈ (space group Fddd).", "Magnetism: no moments.", "r²SCAN had relaxed the crystal to 18.66 Å³ per atom.", "Band gap (PBE0): 4.38 eV, indirect, from Γ to a point near k = (0, 0, 0.33). The least direct gap is 4.45 eV, at Γ. On this structure r²SCAN's gap is 2.99 eV, and its least direct gap is 3.07 eV. Here k is in the reciprocal axes of the conventional cell. PBE0 is meant for wide gaps. In our tests, those that it put under 5 eV were 0.5 eV too wide on average, though ZnO's and AgCl's were a little too narrow."]}, "run_times": {"this_calculation": ["The learned potential PET-MAD, first guess at the structure, which DFT may not use (36 atoms): 14 s on 4 vCPUs (Intel Xeon).", "r²SCAN single point, 3 runs (36 atoms): from 11 s (18 k-points, spin-polarised) to 20 s (60 k-points) on 16 vCPUs, summing to 42 s.", "r²SCAN single point (36 atoms, 8 k-points): 9 s on 4 vCPUs (AMD EPYC).", "r²SCAN relaxation (36 atoms, 18 k-points, 5 steps): 12 s on 16 vCPUs (AMD EPYC).", "PBE0 relaxation (36 atoms, 8 k-points, 4 steps): 72 s on 16 vCPUs (AMD EPYC).", "r²SCAN single point with band energies, 3 runs (36 atoms, 18 k-points): from 6 s (bands at 18 k-points) to 28 s (bands at 36 k-points) on 16 vCPUs, summing to 40 s.", "PBE0 single point with band energies (36 atoms, 18 k-points, bands at 3 k-points): 24 s on 32 vCPUs (AMD EPYC).", "Together these used 59 vCPU-minutes."]}}